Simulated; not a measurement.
{"fragment": "CH2CHCO", "formula": "C3H3O", "face": "Rh(111)", "about": "Part of a network of reactions for the thermal atomic layer deposition of Rh on itself. The slab was cut from the crystal at rev-vdW-DF2's lattice (a = 3.811 Å), and is 6.6 Å thick, with its lowest 50% of atoms held. In rev-vdW-DF2's tests of this slab with Cl, CO and an adatom, a finer k-mesh than the energies' moved an energy of adsorption by up to 0.01 eV (0.6%), a wider cell (where the site was the same) by 0.04 eV (2.1%), and more held layers by 0.06 eV (3.0%), where the percentages are of those energies' mean size. The clean slab has no moment in rev-vdW-DF2, but r²SCAN+rVV10 has a magnetic state that is 3 meV an atom lower, which isn't used.", "method": "Plane-wave PAW DFT. rev-vdW-DF2 made the structures and vibrations, from starts that learned potentials proposed, and r²SCAN+rVV10, optB88-vdW and RPBE are single points on those structures. optB88-vdW is close kin to rev-vdW-DF2, so their agreement shows little, and RPBE has no dispersion, so it binds large fragments too weakly. A star marks what is adsorbed. Each fragment is alone in its cell on a clean face, where a film that grows is crowded and rough. Energies are electronic, with no zero-point energy unless they say so. The slab is Rh64, with its lowest 32 atoms held, in a cell of 1.01 nm² by 22.5 Å, with a dipole correction. Its k-mesh is 2×2 shifted for structures and 3×3 shifted for energies, which are extrapolated from a Gaussian smearing of 0.2 eV. Each energy had a search for lower electronic states. rev-vdW-DF2's also tested for a magnet, and the other methods have spin only where it found one. Free molecules and solids were relaxed in rev-vdW-DF2 too, in cells and meshes of their own, and each method has one cutoff for them and the slab. Atoms count as bonded within 1.22 times the sum of their covalent radii plus 0.1 Å, and hollows of different stacking aren't told apart. Wavenumbers are with the slab held still, so by the reduced mass the stretch of a bond to one of its atoms is too low, by up to about half where that atom is much the lighter.", "search": "The learned potential PET-MAD relaxed 112 starts, which were made by docking it at random sites. It then tried 64 changes to the lowest. Another learned potential relaxed 144 more starts. DFT relaxed 5 of the proposed structures.", "known_errors": ["Against 9 binding energies of H, O and small molecules on Ru, Rh and Ir, derived from measurements, the mean absolute error was 0.33 eV (29% of the mean size) in rev-vdW-DF2, 0.49 (43%) in r²SCAN+rVV10, 0.33 (29%) in optB88-vdW and 0.29 (25%) in RPBE. In rev-vdW-DF2, all of them were too strong. RPBE's error is mostly that of NH₃ and two alkanes, which it binds too weakly or not at all. In rev-vdW-DF2, 7 differences between them of over 0.2 eV (0.61 on average) were 25% off, and 100% had the right sign. So rev-vdW-DF2 missed our pass mark (0.2 eV and 25%, with differences under 50% off and 85% right in sign). Trends between faces are barely tested. No measured case had a halogen, a precursor or a large ligand, or was on Mo or a compound.", "A random 75 early fragments were searched again, about three times as hard and from another seed. In rev-vdW-DF2 that found a state over 0.1 eV lower (3% of a mean formation energy) in 6 of them, by at most 0.8 eV. The larger ones among them had had about 50 to 65 starts on PET-MAD, where later ones have 112."], "first_starts_that_became_something_else_on_PET-MAD": {"CHCH2CO*": 1}, "formation_energy_eV": {"reaction": "3 CH4(g) + H2O(g) → CH2CHCO* + 5.5 H2(g)", "rev-vdW-DF2": 2.73, "r²SCAN+rVV10": 2.95, "optB88-vdW": 2.72, "RPBE": 4.18, "range": "1.46 eV, 46% of their mean size (0.23 eV without RPBE)", "signs": "agree"}, "in_rev-vdW-DF2": {"bonded": "C to 1 Rh (×2); C to 3 Rh; O to 1 Rh", "bonds_to_the_slab_Å": {"C1–Rh(s)": [2.11], "C4–Rh(s)": [2.19], "C6–Rh(s)": [2.04, 2.25, 2.47], "O7–Rh(s)": [2.11]}, "own_bonds_Å": {"C1–H2": 1.1, "C1–H3": 1.1, "C1–C4": 1.47, "C4–H5": 1.1, "C4–C6": 1.45, "C6–O7": 1.28}, "bader_charge_e": -0.46, "bader_charges_e": {"C1": -0.1, "H2": 0.03, "H3": 0.04, "C4": -0.07, "H5": 0.07, "C6": 0.56, "O7": -1.0}, "work_function_eV": {"clean": 5.43, "with_it": 5.18}, "d_band_centre_of_the_bonded_atoms_when_clean_eV": -1.77, "largest_move_of_a_slab_atom_Å": 0.12, "wavenumbers_cm-1": "131 139 189 321 336 382 445 500 549 631 789 928 967 1089 1094 1263 1371 1390 2942 2994 3032", "poses_and_their_eV_above_it_on_the_structures_mesh": [["C to 1 Rh (×2); C to 3 Rh; O to 1 Rh", 0.0], ["C to 1 Rh (×2); C to 3 Rh; O to 1 Rh", 0.02]], "structure_Å": "C1 0.00 0.00 2.14; H2 -0.95 0.27 2.62; H3 0.37 -0.97 2.49; C4 0.99 1.08 2.15; H5 0.85 1.94 2.82; C6 2.33 0.84 1.66; O7 3.38 1.47 2.05; Rh(s) -0.26 -0.45 0.10; Rh(s) 1.08 1.88 0.11; Rh(s) 2.49 -0.45 0.09; Rh(s) 3.88 1.91 0.06"}, "run_times": ["a search for a fragment's poses with the learned potential PET-MAD (71 atoms): 310 s on 16 vCPUs (AMD EPYC).", "relaxations with a learned potential, and not DFT (71 atoms): 15 s on one shared H100.", "rev-vdW-DF2 relaxation of a slab, 6 runs (64 to 71 atoms): 27 to 129 s each on 16 vCPUs (AMD EPYC).", "rev-vdW-DF2 single point on a slab, with a search for lower electronic states, 3 runs (64 to 71 atoms): 21 to 254 s each on 16 vCPUs (AMD EPYC).", "r²SCAN+rVV10 single point on a slab, with a search for lower electronic states, 2 runs (64 to 71 atoms): 103 to 177 s each on 16 vCPUs (AMD EPYC).", "optB88-vdW single point on a slab, with a search for lower electronic states, 2 runs (64 to 71 atoms): 43 s each on 16 vCPUs (AMD EPYC).", "RPBE single point on a slab, with a search for lower electronic states, 2 runs (64 to 71 atoms): 26 to 59 s each on 16 vCPUs (AMD EPYC).", "rev-vdW-DF2 force constants of an adsorbate by finite differences in the DFT code, 2 runs (71 atoms): 281 to 304 s each on 16 vCPUs (AMD EPYC)."]}